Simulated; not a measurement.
{"formula": "Zr2TiAuN", "space_group": "P4/mmm", "property": "electric field gradients and quadrupole couplings", "method": {"name": "r²SCAN", "program": "dft", "known_error": "These runs use the DFT code's usual PAW data, as the ground state did."}, "notes": ["The gradients are for atoms at rest. Vzz is the tensor's principal value of largest size. A coupling is the size of eQVzz/h, for the isotope's tabulated quadrupole moment Q (Stone, IAEA, INDC(NDS)-0833, 2021).", "Spin–orbit coupling is left out, which can move the gradients at and beside Au. In our tests it moved some heavy elements' by next to nothing, and Bi's in Bi₂Se₃ by over half.", "The gradients are those of the magnetic state, whose order, uneven filling of the orbitals or slight distortion can give a site a gradient or an asymmetry that the structure's symmetry forbids. Where it makes a site's atoms differ, the largest is given. An NQR line leaves out the hyperfine field of that order, which would split it.", "The remaining notes are on the crystal's structure and ground state.", "r²SCAN can give a metal moments that are too large, or that the real one lacks, and can choose the wrong order."], "caution": "Some of these results are doubtful; see the notes after them.", "structure": {"cell": {"a": 4.478, "c": 4.094}, "sites": [["Zr", "2e", 0, 0.5, 0.5], ["Ti", "1a", 0, 0, 0], ["Au", "1c", 0.5, 0.5, 0], ["N", "1b", 0, 0, 0.5]], "relaxed_in": "r²SCAN", "starting_structure": "a calculated one from the Alexandria database"}, "values": {"sites": {"Zr": {"Vzz_1e21_V_per_m2": -11.1, "asymmetry": 0.05, "isotope": "91Zr", "quadrupole_coupling_size_MHz": 47.4, "highest_NQR_line_MHz": 14.2}, "Ti": {"Vzz_1e21_V_per_m2": -8.75, "asymmetry": 0.01, "isotope": "49Ti", "quadrupole_coupling_size_MHz": 52.2, "highest_NQR_line_MHz": 11.2}, "Au": {"Vzz_1e21_V_per_m2": -8.86, "asymmetry": 0.13, "Vzz_axis": "along c", "isotope": "197Au", "quadrupole_coupling_size_MHz": 117, "highest_NQR_line_MHz": 58.8}, "N": {"Vzz_1e21_V_per_m2": -0.89, "asymmetry": 0.0, "isotope": "14N", "quadrupole_coupling_size_MHz": 0.439, "highest_NQR_line_MHz": 0.329}}}, "ground_state": {"method": "r²SCAN", "program": "dft", "energy_above_hull_meV_per_atom": 35, "magnetic_order": "antiferromagnetic"}, "notes_on_the_results": {"notes": ["By Löwdin's projections in the DFT code, Au's d orbitals hold 9.50 electrons, and dxy + dx²−y² − (dxz + dyz)/2 − dz² is +0.01, with z along the axis of Vzz. These counts move charge from anions to cations, so they compare only between sites with like neighbours, and to about 0.03 electron. A positive imbalance makes Vzz more positive, but uneven p orbitals, which aren't counted, often outweigh it.", "The gradient at Au is less sure than the known error says. Those of linear gold(I) were 11 to 38% too small, and those of square-planar gold(III) up to 1.9 mm/s off, most of all where the measured one is near zero.", "At Zr, Ti and N, a coarser mesh of k-points may change the gradient by up to a quarter, or by 0.04 × 10²¹ V/m² where it is small."]}, "run_times": {"this_property": ["r²SCAN single point with electric field gradients (10 atoms, 2,448 k-points, spin-polarised): 1.9 min on 16 vCPUs (Intel Xeon).", "r²SCAN single point with electric field gradients on a coarser k-mesh as a check (10 atoms, 1,100 k-points, spin-polarised): 2.5 min on 16 vCPUs (Intel Xeon).", "r²SCAN single point (10 atoms, 512 k-points, spin-polarised): 29 s on 16 vCPUs (AMD EPYC).", "Together these used 78 vCPU-minutes."]}}